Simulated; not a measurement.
{"formula": "Cs2WI2Cl4", "space_group": "I4/mmm", "property": "band gap", "method": {"name": "HSE06, without phonons or spin–orbit coupling", "program": "dft", "known_error": "In our one test on a magnet of a 4d or 5d metal HSE06's gap was about 2 eV wider than the measured one, and in 44 magnetic insulators of 3d metals it missed by 0.7 eV on average."}, "notes": ["Whether the gap is direct is judged in the zone of the magnetic cell, which is twice as large as the crystal's primitive cell and folds its bands.", "Spin–orbit coupling, which is left out, may narrow this gap.", "In our tests on 207 iodides, it took 0.2 eV off the gap in the median, and up to 0.5.", "An atomic sphere holds only a third to three quarters of a 4d or 5d ion's spin.", "The remaining notes are on the crystal's structure and ground state.", "The magnetic orders were compared without spin–orbit coupling, which is strong on W, and can change which is lowest.", "r²SCAN+U+rVV10 can choose the wrong magnetic order, or give one to a crystal that really has none."], "caution": "The crystal's structure or ground state is in some doubt; see the notes after the results.", "structure": {"cell": {"a": 7.743, "c": 10.287}, "sites": [["Cs", "4d", 0, 0.5, 0.25], ["W", "2a", 0, 0, 0], ["I", "4e", 0, 0, 0.2725], ["Cl", "8h", 0.218, 0.218, 0]], "relaxed_in": "r²SCAN+U+rVV10 (U = 3 eV on W)", "starting_structure": "a calculated one from the Alexandria database"}, "values": {"band_gap_eV": 1.39, "gap_type": "direct", "least_direct_gap_eV": 1.39, "band_gap_with_spin_orbit_eV": null, "sizes_of_the_largest_moments_within_atomic_spheres_μB": {"W": 1.21}}, "ground_state": {"method": "r²SCAN+U+rVV10", "program": "dft", "energy_above_hull_meV_per_atom": 11, "band_gap_eV": 1.49, "band_gap_with_spin_orbit_eV": 1.25, "magnetic_order": "antiferromagnetic"}, "notes_on_the_results": {"notes": ["HSE06 with spin–orbit coupling isn't set up here for magnets. The change that the coupling makes in r²SCAN+U+rVV10 would leave a gap of 1.15 eV, but what it does to this partly filled shell there needn't hold in HSE06.", "The remaining notes are on the crystal's structure and ground state.", "The gap in r²SCAN+U+rVV10 may be too narrow, but a U on Mo or W can also open a gap in a crystal that is really a metal."]}, "run_times": {"this_property": ["HSE06 single point with band energies (18 atoms, 18 k-points, bands at 4 k-points, spin-polarised): 1.7 min on 16 vCPUs (Intel Xeon).", "HSE06 single point with band energies (18 atoms, 18 k-points, bands at 4 k-points, spin-polarised): 34 s on 32 vCPUs (Intel Xeon).", "PBEsol+U single point, 2 runs (18 atoms, 4 k-points, spin-polarised): 11 to 13 s each on 4 vCPUs (Intel Xeon).", "PBEsol+U search for the lowest filling of the orbitals (18 atoms, 4 k-points, spin-polarised, light settings): 57 s on 4 vCPUs (Intel Xeon).", "Together these used 51 vCPU-minutes."]}}